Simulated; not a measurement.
{"material": "amorphous Zr₅₈Al₃₇Ti₅ oxide", "nominal_atomic_percent": {"Al": 13.14, "O": 64.48, "Ti": 1.78, "Zr": 20.6}, "how_its_cells_were_made": "The learned potential PET-MAD-S 1.6 cooled 6 melts of about 100 atoms (starting temperature 3400 to 3900 K) at 74 to 87 K/ps, with its pressure corrected to DFT's, to 45% of their starting temperature, and then to 300 K in a few ps. VASP, in r²SCAN+rVV10 without spin, then relaxed each glass's atoms and volume at 0 K. Springs kept the hot anions from pairing. So fast a quench leaves more disorder than a real glass has, and the composition may really crystallise or unmix.", "cell": "Number 4 of 6. One cell's values scatter about the glass's.", "atoms_in_the_cell": {"Al": 12, "O": 62, "Ti": 2, "Zr": 20}, "structure": {"method": "A learned potential's quench, last relaxed in r²SCAN+rVV10 by our DFT code.", "cubic_cell_side_angstrom": 10.534, "positions_angstrom": {"Al": [[4.22, 2.83, 8.21], [5.82, 6.89, 7.0], [2.58, 0.14, 9.39], [7.99, 5.57, 6.09], [7.33, 8.9, 7.46], [8.42, 3.26, 0.71], [5.03, 9.03, 4.53], [6.44, 1.18, 6.48], [9.36, 2.76, 6.86], [7.31, 3.46, 8.26], [3.26, 6.73, 6.11], [8.08, 9.46, 4.74]], "O": [[6.61, 9.19, 3.7], [6.29, 3.28, 2.83], [4.37, 6.68, 0.06], [6.15, 5.41, 6.0], [7.0, 10.06, 6.17], [9.75, 2.64, 10.26], [9.21, 7.0, 1.33], [2.05, 7.72, 1.87], [2.78, 1.76, 8.72], [7.28, 3.69, 10.02], [9.52, 6.16, 5.35], [6.75, 6.31, 8.68], [3.85, 3.33, 3.47], [7.52, 7.44, 6.49], [4.97, 1.28, 7.46], [2.07, 7.11, 9.46], [8.57, 9.1, 8.68], [0.45, 8.04, 7.34], [5.64, 3.84, 8.16], [1.13, 10.02, 1.38], [10.01, 1.46, 7.91], [6.84, 6.38, 3.35], [0.34, 6.68, 3.32], [7.92, 4.45, 4.55], [9.22, 9.75, 1.05], [1.74, 5.82, 6.81], [8.9, 4.13, 2.17], [3.09, 9.69, 8.0], [4.77, 7.77, 5.69], [8.51, 4.34, 7.32], [9.02, 8.21, 3.76], [5.7, 0.64, 1.87], [1.34, 4.37, 3.83], [1.56, 2.23, 0.6], [6.41, 1.94, 4.89], [6.76, 8.63, 0.8], [0.53, 3.47, 7.13], [6.87, 6.01, 0.71], [8.52, 0.37, 3.72], [3.1, 1.01, 2.58], [4.14, 6.58, 7.72], [3.57, 9.73, 10.52], [3.54, 5.33, 5.04], [4.32, 8.54, 2.96], [9.47, 2.28, 5.2], [4.44, 5.85, 2.69], [2.24, 4.83, 1.49], [3.79, 4.11, 9.72], [7.66, 2.01, 7.4], [2.18, 7.51, 4.91], [0.74, 9.45, 3.83], [8.26, 1.67, 1.55], [4.32, 0.1, 4.93], [5.78, 8.58, 8.21], [3.39, 3.0, 6.65], [1.25, 0.07, 6.44], [9.53, 9.66, 5.87], [9.66, 6.51, 9.15], [0.82, 0.17, 9.52], [0.21, 1.75, 2.82], [1.89, 1.91, 4.88], [1.22, 4.71, 9.38]], "Ti": [[0.76, 6.44, 8.35], [2.63, 5.4, 10.37]], "Zr": [[5.68, 5.14, 9.84], [8.14, 2.61, 3.61], [4.96, 1.68, 3.38], [10.35, 0.99, 0.96], [0.84, 2.67, 9.07], [0.2, 0.68, 4.69], [2.02, 2.82, 2.54], [8.9, 5.92, 3.27], [3.12, 0.86, 6.4], [0.16, 7.85, 5.23], [0.03, 8.4, 2.11], [1.91, 3.99, 5.74], [4.01, 8.18, 9.03], [5.72, 7.23, 1.95], [8.14, 7.33, 10.16], [5.53, 4.8, 4.1], [3.0, 9.64, 1.91], [2.4, 6.14, 3.24], [10.32, 9.97, 7.88], [7.41, 10.22, 1.97]]}}, "density": {"method": "The volume that VASP's r²SCAN+rVV10 gave after the learned potential's quench.", "known_error": "It was 4% from the measured density (root mean square) in 45 oxide glasses and dense films.", "g_per_cm3": 4.6}, "thermal_conductivity": {"method": "Calculated by the harmonic theory of Allen and Feldman, in r²SCAN+rVV10 without spin, by our plane-wave PAW DFT code. That relaxed the cell's atoms again at its volume, to 0.003 eV/Å, and found its force constants by perturbation theory, at 500 eV and Γ. They were interpolated to 4×4×4 wavevectors, with the long-ranged forces of the Born charges. A mode's diffusivity sums its couplings to the others by the heat flux, and we gave that sum's delta function a Gaussian's standard deviation of 1.3 meV, which is four spacings of the lower half of the modes. The modes have Bose–Einstein statistics, and the structure is frozen at every temperature. Anharmonicity, the long free paths of sound waves, any electrons' heat and a film's interfaces are left out.", "known_error": "It usually reads low, and it failed its check on films. For about 55 bulk oxide glasses at room temperature, it gave a median 0.8 of the measured value, and 0.65 to 1.1 for eight in ten. About a quarter of those were measured as diffusivities, which we multiplied by our own heat capacities. For 19 oxide and nitride films the median was 0.8 too, but that range was 0.5 to 1.6, and it predicted the changes between one laboratory's films no better than assuming none. In–Zn and In–Ga–Zn oxides read 0.45 to 0.75, and no oxide of Hf or Zr could be checked. Other temperatures are nearly unchecked, and the cold values can be much lower still, as Si₃N₄'s was at 100 K.", "at_300_k_w_per_m_k": 1.03, "along_x_y_and_z_at_300_k_w_per_m_k": [1.06, 1.07, 0.963], "by_temperature_w_per_m_k": {"100 K": 0.458, "150 K": 0.671, "200 K": 0.832, "250 K": 0.949, "300 K": 1.03, "400 K": 1.14, "500 K": 1.2, "600 K": 1.24}}, "dielectric_response": {"method": "Perturbation theory in r²SCAN+rVV10 by our DFT code, on a shifted 2×2×2 mesh, with the ions' part from the harmonic modes at Γ. One soft mode can dominate that part in a cell.", "known_error": "These weren't themselves checked against measurements. In 356 oxide cells both constants were a median 2% above those of a method in VASP, whose static constant erred by about 25% against measured oxides. That one was 1.6 to 1.8 times too high for five of nine films with much La or Zr, and only 0.4 to 0.6 of the four highest measured constants, those of Nb₂O₅, SrTa₂O₆, LaLuO₃ and a bismuth borate.", "electronic_dielectric_constant": 4.06, "static_dielectric_constant": 17.7, "mean_born_charges_e": {"Al": 2.95, "O": -2.33, "Ti": 4.71, "Zr": 4.97}}, "run_times": ["r²SCAN+rVV10 relaxation, perturbation theory with a field and Allen–Feldman sums in our DFT code (96 atoms): 419 s on 16 vCPUs (AMD EPYC)."]}